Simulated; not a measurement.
{"formula": "Mg2SiS4", "space_group": "Pnma", "property": "electronic permittivity and Born charges", "method": {"name": "HSE06 perturbation theory, with the ions held, on the structure from r²SCAN", "program": "dft", "known_error": "In our tests of HSE06 on 19 crystals without moments, the electronic permittivity was typically 2% from the measured one, and at worst 35% too low."}, "notes": ["Those differ slightly, which adds to the error of any difference between the runs, and can by itself fail a check.", "The indices and the reflectance, at normal incidence, hold well below the gap and above the vibrations, and the polarisability is by Clausius and Mossotti's relation. A single permittivity is a mean over directions, and the single index and the reflectance follow from the mean electronic permittivity. The principal indices are listed lowest first, and the birefringence is their spread.", "Tensors have x along a and y in the plane of a and b, and a Born tensor is that of the atom at its site's listed position, with a row for each direction of the field. An element's sites are numbered in the structure's order.", "The structure's stability wasn't tested in HSE06.", "The remaining notes are on the crystal's structure and ground state.", "The gap in r²SCAN is typically 20 to 30% too narrow, by our tests."], "caution": "Some of these results are doubtful; see the notes after them.", "structure": {"cell": {"a": 12.722, "b": 7.434, "c": 5.926}, "sites": [["Mg", "4a", 0, 0, 0], ["Mg", "4c", 0.2312, 0.25, 0.4927], ["Si", "4c", 0.4105, 0.25, 0.9059], ["S", "4c", 0.065, 0.25, 0.739], ["S", "4c", 0.4078, 0.25, 0.2611], ["S", "8d", 0.1661, 0.5242, 0.2533]], "relaxed_in": "r²SCAN", "starting_structure": "a calculated one from the Materials Project"}, "values": {"electronic_permittivity": 4.54, "refractive_index": 2.13, "principal_refractive_indices": [2.096, 2.103, 2.194], "birefringence": 0.098, "reflectance_below_the_gap": 0.131, "electronic_polarisability_Å3_per_formula_unit": 18.1, "electronic_permittivity_tensor": [[4.39, 0, 0], [0, 4.42, 0], [0, 0, 4.81]], "born_charges_e": [{"site": "Mg1", "mean": 2.18, "tensor": [[1.78, -0.54, 0.16], [-0.42, 2.23, -0.25], [-0.07, 0.05, 2.52]]}, {"site": "Mg2", "mean": 2.46, "tensor": [[2.76, 0, 0.12], [0, 2.39, 0], [-0.07, 0, 2.23]]}, {"site": "Si", "mean": 2.67, "tensor": [[2.25, 0, -0.01], [0, 2.48, 0], [0.01, 0, 3.28]]}, {"site": "S1", "mean": -1.78, "tensor": [[-2.24, 0, -0.05], [0, -1.38, 0], [0.04, 0, -1.72]]}, {"site": "S2", "mean": -1.89, "tensor": [[-1.38, 0, -0.02], [0, -1.37, 0], [0, 0, -2.92]]}, {"site": "S3", "mean": -1.82, "tensor": [[-1.59, 0.3, 0.06], [0.4, -2.18, -0.05], [0.04, 0.04, -1.7]]}]}, "ground_state": {"method": "r²SCAN", "program": "dft", "energy_above_hull_meV_per_atom": 0, "magnetic_order": "none"}, "notes_on_the_results": {"notes": ["The field's k-mesh was a little too coarse. So HSE06's response is corrected by two thirds of the change that r²SCAN shows from that mesh to a converged one, since HSE06's electronic permittivity changed by about that share in our tests. Uncorrected, the mean electronic permittivity is 4.46."]}, "run_times": {"this_property": ["HSE06 single point (28 atoms, 6 k-points): 17 s on 16 vCPUs (AMD EPYC).", "HSE06 DFPT permittivity and Born charges with their ground state (28 atoms, 6 k-points): 12 min on 16 vCPUs (AMD EPYC).", "r²SCAN DFPT permittivity and Born charges with their ground state (28 atoms, 6 k-points): 52 s on 16 vCPUs (AMD EPYC).", "r²SCAN DFPT permittivity and Born charges with their ground state (28 atoms, 16 k-points, 16-point k-mesh for the density and further k-points of its own for the field's response): 49 s on 16 vCPUs (AMD EPYC).", "Together these used 3.7 vCPU-hours."]}}